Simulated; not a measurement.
{"formula": "Pd6Ag5Zn", "space_group": "Cmmm", "property": "electric field gradients and quadrupole couplings", "method": {"name": "r²SCAN", "program": "our DFT code", "known_error": "In our tests on 74 crystals, 83 quadrupole couplings of various elements lay typically 10% from the measured ones, and within 25% four times in five, though small ones can be far off."}, "notes": ["The gradients are for atoms at rest. Vzz is the tensor's principal value of largest size. A coupling is the size of eQVzz/h, for the isotope's tabulated quadrupole moment Q (Stone, IAEA, INDC(NDS)-0833, 2021). A site's number counts its element's sites in the structure's order."], "caution": "Some of these results are doubtful; see the notes after them.", "structure": {"cell": {"a": 4.117, "b": 12.337, "c": 7.433}, "sites": [["Pd", "4k", 0, 0, 0.2639], ["Pd", "8n", 0, 0.338, 0.2557], ["Ag", "2b", 0.5, 0, 0], ["Ag", "4i", 0, 0.167, 0], ["Ag", "4j", 0, 0.1689, 0.5], ["Zn", "2c", 0.5, 0, 0.5]], "relaxed_in": "r²SCAN", "starting_structure": "a calculated one from the Alexandria database"}, "values": {"sites": {"Pd1": {"Vzz_1e21_V_per_m2": -2.25, "asymmetry": 0.57, "isotope": "105Pd", "quadrupole_coupling_size_MHz": 35.9, "highest_NQR_line_MHz": 10.2}, "Pd2": {"Vzz_1e21_V_per_m2": 1.5, "asymmetry": 0.47, "isotope": "105Pd", "quadrupole_coupling_size_MHz": 24.0, "highest_NQR_line_MHz": 6.92}, "Ag1": {"Vzz_1e21_V_per_m2": 1.71, "asymmetry": 0.95}, "Ag2": {"Vzz_1e21_V_per_m2": -1.28, "asymmetry": 0.87}, "Ag3": {"Vzz_1e21_V_per_m2": -1.09, "asymmetry": 0.11}, "Zn": {"Vzz_1e21_V_per_m2": -1.29, "asymmetry": 0.24, "Vzz_axis": "along c", "isotope": "67Zn", "quadrupole_coupling_size_MHz": 3.82, "highest_NQR_line_MHz": 1.13}}}, "ground_state": {"method": "r²SCAN", "program": "our DFT code", "energy_above_hull_meV_per_atom": 38, "magnetic_order": "none"}, "notes_on_the_results": {"notes": ["The gradient at Pd1 and Pd2 is what is left of large parts that cancel. In our repeats of gradients over 0.3 × 10²¹ V/m² that passed our other checks, our DFT code's and VASP's sizes differed by over a quarter at 3 of 36 sites of Pd and 12 of 55 of Pt.", "At Pd1, Pd2, Ag1, Ag2 and Ag3, a coarser mesh of k-points may change the gradient by up to a quarter, or by 0.04 × 10²¹ V/m² where it is small.", "Where the asymmetry is near 1, Vzz's sign and axis say little."]}, "run_times": {"this_property": ["Our DFT code, r²SCAN single point with electric field gradients, 2 runs (12 atoms): 10 s (480 k-points) and 47 s (1,120 k-points) on 16 vCPUs."]}}